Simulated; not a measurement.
{"title": "C in place of As, by its depth in AlAs(001)-c(4×4)β", "sort": "surface segregation", "process": "epitaxy on AlAs from the vapour, or its doping, pretreatment or contamination", "equation": "C (deep) + As (shallow) → C (shallow) + As (deep)", "surface": "AlAs(001)-c(4×4)β: blocks of three As dimers on a whole layer of As. It is clean.", "series": [{"series": "surface segregation, as the crystal changes (dopant: C; its sublattice: anion sites; face: (001)-c(4×4)β; cover: none)", "what_changes": "the crystal", "here": "AlAs"}, {"series": "surface segregation, as the face changes (dopant: C; its sublattice: anion sites; crystal: AlAs; cover: none)", "what_changes": "the face", "here": "(001)-c(4×4)β"}, {"series": "surface segregation, as the dopant changes (its sublattice: anion sites; crystal: AlAs; face: (001)-c(4×4)β; cover: none)", "what_changes": "the dopant", "here": "C"}], "method": {"slab": "The slab has 14 atomic layers, and was built at the bulk's r²SCAN+rVV10 lattice constants. Its lowest two layers are held, as is the underside's ending of H on three dangling bonds in four. The top's reconstruction and cover were chosen, and weren't tested against others. The dopant was relaxed from the lattice's sites. No other form, such as an interstitial, was searched for. For this record DFT relaxed all but the 28 held atoms of the slab's 122 (Al₄₈As₆₁CH₁₂), in a periodic cell of 11.33 by 11.33 Å at 90° (1.28 nm²) that is 32.5 Å high.", "dft": "Plane-wave PAW DFT in our DFT code, with a cutoff of 510 eV (around which the plane waves fade out), a 2×2 mesh of k-points shifted from Γ by 0.5 and 0.5 of a step, Gaussian smearing of 0.02 eV and a dipole correction. Structures were converged on r²SCAN+rVV10's own forces, to 0.03 eV/Å unless a doubt says otherwise, by our optimiser, in which a learned potential only chooses the next point. Each energy is then a single point with a search for lower electronic states, magnetic ones included. The values in HSE06-D3(BJ), rev-vdW-DF2 and RPBE are such single points on r²SCAN+rVV10's structures, and not those methods' own minima or saddles. RPBE has no dispersion term, so can put a state that dispersion binds, as it does a large adsorbed molecule, far too high.", "search": "Each slab was relaxed by DFT from the built lattice, with no search for rebuilt forms, so a lower form may exist.", "warnings": "The optimiser's points go through the program's interface for dynamics, which can warn of a trajectory's energy whenever the search jumps to an unrelated structure. A real change of electronic state at a given structure shows against its single point, and is then listed as a doubt."}, "known_errors": ["This sort of step missed our check against measurements. Against 6 measured segregation enthalpies on Si(001) and Ge(001), r²SCAN+rVV10 was off by 0.29 eV on average (53% of their mean size), and too low in 4. On the same structures the error was 0.30 eV (53%) in HSE06-D3(BJ), 0.26 eV (47%) in rev-vdW-DF2, 0.28 eV (51%) in RPBE. Of 9 differences over 0.3 eV between those cases, r²SCAN+rVV10 had the right sign in 8, and was off by 0.39 eV (72%) on average. The references are all one laboratory's, from growth that may not have reached equilibrium, and no compound was checked.", "On our structures, mostly of non-metals, VASP's single points repeated 133 of r²SCAN+rVV10's barriers to 0.008 eV on average (1% of their mean size), and 159 reaction energies to 0.012 eV (1%). A finer k-mesh moved such values by under 0.01 eV on average (under 1%), and by 0.17 eV at most.", "Segregation energies can depend more on the k-mesh than that average, where the dopant gives a carrier. A dopant can also give its carrier to the surface's own states, and its energy then needn't have levelled off by the deep reference's layer.", "Energies are electronic ones, extrapolated to no smearing, with no zero-point, thermal or entropy terms and no spin–orbit coupling. They hold for this slab and coverage, and the slab's size wasn't varied for this case."], "doubts": ["Some of these results are doubtful; see the notes after them."], "values": [{"quantity": "segregation energy to the top atomic layer", "definition": "The neutral slab's energy with the C atom there, less that with it in the eighth atomic layer, so it's negative where the shallower site is favoured. There is one C atom to 128 Å² of the face, so neither state is the dilute bulk's. Where a layer has several such sites, the lowest counts. A state whose carrier was spread out was also relaxed from the structure and moments of one in which it's trapped.", "eV": {"r²SCAN+rVV10": 0.69, "HSE06-D3(BJ)": 0.42, "rev-vdW-DF2": 0.91, "RPBE": 0.78}, "agreement": "The slab's 3 methods with dispersion agree on the sign, and span 0.49 eV, or 71% of r²SCAN+rVV10's value. RPBE, without dispersion, has the same sign as r²SCAN+rVV10."}, {"quantity": "segregation energy to the second atomic layer (a fourfold site next to two anions)", "definition": "As for the value before, at this site.", "eV": {"r²SCAN+rVV10": -0.01, "HSE06-D3(BJ)": -0.24, "rev-vdW-DF2": 0.17, "RPBE": 0.08}, "agreement": "The slab's 3 methods with dispersion disagree on the sign, and span 0.41 eV."}, {"quantity": "segregation energy to the second atomic layer (a threefold site next to one anion)", "definition": "As for the value before, at this site.", "eV": {"r²SCAN+rVV10": 0.1, "HSE06-D3(BJ)": -0.07, "rev-vdW-DF2": 0.34, "RPBE": 0.19}, "agreement": "The slab's 3 methods with dispersion disagree on the sign, and span 0.41 eV. RPBE, without dispersion, has the same sign as r²SCAN+rVV10."}, {"quantity": "segregation energy to the fourth atomic layer", "definition": "As for the value before, at this site.", "eV": {"r²SCAN+rVV10": -0.66, "HSE06-D3(BJ)": -0.84, "rev-vdW-DF2": -0.5, "RPBE": -0.55}, "agreement": "The slab's 3 methods with dispersion agree on the sign, and span 0.34 eV, or 52% of r²SCAN+rVV10's value. RPBE, without dispersion, has the same sign as r²SCAN+rVV10."}, {"quantity": "segregation energy to the sixth atomic layer", "definition": "As for the value before, at this site.", "eV": {"r²SCAN+rVV10": 0.0, "HSE06-D3(BJ)": 0.0, "rev-vdW-DF2": 0.0, "RPBE": -0.01}, "agreement": "The slab's 3 methods with dispersion span 0.00 eV."}], "notes": ["HSE06-D3(BJ)'s values are less sure, since the program warned of the state “C in the sixth atomic layer” and the state “C in the eighth atomic layer” (excitonic instability).", "In HSE06-D3(BJ) the total moment of the state “C in the sixth atomic layer” doesn't fit the number of electrons, since levels are partly filled over the k-points. A state with a gap may lie lower in that method."], "states": {"about": "All of these are r²SCAN+rVV10's, unless a key names another method. An atom's number is its place in the cell, and a bonded neighbour is any atom within about 1.3 times the sum of the covalent radii, which at a saddle can be a mere contact. Bader's charges are left out where their basins were doubtful, and on a slab with covalent bonds between like atoms, where their signs can mislead. Löwdin's are on another scale, and are too positive by the electrons that their orbitals miss, as their mean shows. Atoms' moments are Hirshfeld's. A slab's gap and edges are those of the whole thin slab at its k-points, surface states and underside included, so they aren't the material's own. Those points omit Γ, so they can overstate even the slab's gap, and serve only to compare states. The dipole is the whole cell's, and is positive where its positive end is on top.", "each": [{"state": "C in the top atomic layer", "formula": "Al₄₈As₆₁CH₁₂", "forms_relaxed_by_dft": 2, "bonded_neighbours_Å": {"C2": "As10 1.95, As8 1.95, As3 1.98"}, "loewdin_charges_e": {"C2": -0.53, "mean of all atoms": 0.03}, "moments_muB": {"cell": 1.0, "C2": 0.42, "As8": 0.11}, "gap_eV": {"r²SCAN+rVV10": 0.64, "HSE06-D3(BJ)": 1.01}, "band_edges_from_the_vacuum_eV": {"r²SCAN+rVV10": {"highest_filled": -5.07, "lowest_empty": -4.43}, "HSE06-D3(BJ)": {"highest_filled": -5.24, "lowest_empty": -4.23}}, "dipole_e_Å": -0.37, "positions_Å": "C2 9.00 3.61 24.35; As3 10.30 4.90 25.10; As8 9.68 1.79 24.24; As10 7.26 4.25 23.75"}, {"state": "C in the second atomic layer (a fourfold site next to two anions)", "formula": "Al₄₈As₆₁CH₁₂", "forms_relaxed_by_dft": 1, "bonded_neighbours_Å": {"C10": "Al20 1.97, Al18 2.01, As4 2.04, As2 2.07"}, "loewdin_charges_e": {"C10": -0.82, "mean of all atoms": 0.03}, "moments_muB": {"cell": 1.0, "As7": 0.61}, "gap_eV": {"r²SCAN+rVV10": 0.41, "HSE06-D3(BJ)": 0.85}, "band_edges_from_the_vacuum_eV": {"r²SCAN+rVV10": {"highest_filled": -5.38, "lowest_empty": -4.96}, "HSE06-D3(BJ)": {"highest_filled": -5.61, "lowest_empty": -4.75}}, "dipole_e_Å": -0.38, "positions_Å": "As2 8.48 3.57 24.96; As4 6.29 5.75 24.89; C10 7.17 4.43 23.61; Al18 5.97 3.09 22.71; Al20 8.30 5.45 22.35"}, {"state": "C in the second atomic layer (a threefold site next to one anion)", "formula": "Al₄₈As₆₁CH₁₂", "forms_relaxed_by_dft": 1, "bonded_neighbours_Å": {"C7": "As1 1.90, Al18 1.98, Al15 1.99"}, "loewdin_charges_e": {"C7": -0.75, "mean of all atoms": 0.03}, "moments_muB": {"cell": 1.0, "C7": 0.51, "As14": 0.12}, "gap_eV": {"r²SCAN+rVV10": 0.73, "HSE06-D3(BJ)": 1.17}, "band_edges_from_the_vacuum_eV": {"r²SCAN+rVV10": {"highest_filled": -5.29, "lowest_empty": -4.56}, "HSE06-D3(BJ)": {"highest_filled": -5.52, "lowest_empty": -4.35}}, "dipole_e_Å": -0.32, "positions_Å": "As1 5.08 -0.28 24.88; C7 4.47 0.87 23.50; Al15 2.88 0.03 22.64; Al18 5.41 2.42 22.70"}, {"state": "C in the fourth atomic layer", "formula": "Al₄₈As₆₁CH₁₂", "forms_relaxed_by_dft": 6, "bonded_neighbours_Å": {"C28": "Al22 1.96, Al20 1.97, Al38 2.00, Al36 2.00"}, "loewdin_charges_e": {"C28": -1.08, "mean of all atoms": 0.03}, "moments_muB": {"cell": 0.98, "As7": 0.52}, "gap_eV": {"r²SCAN+rVV10": 0.05, "HSE06-D3(BJ)": 0.38}, "band_edges_from_the_vacuum_eV": {"HSE06-D3(BJ)": {"highest_filled": -5.31, "lowest_empty": -4.93}}, "dipole_e_Å": -0.24, "positions_Å": "Al20 8.23 5.88 21.92; Al22 5.87 8.20 21.93; C28 7.05 7.04 20.86; Al36 5.83 5.83 19.85; Al38 8.26 8.26 19.86"}, {"state": "C in the sixth atomic layer", "formula": "Al₄₈As₆₁CH₁₂", "forms_relaxed_by_dft": 3, "bonded_neighbours_Å": {"C42": "Al36 2.00, Al34 2.01, Al50 2.01, Al52 2.02"}, "loewdin_charges_e": {"C42": -1.05, "mean of all atoms": 0.03}, "moments_muB": {"cell": 0.3}, "gap_eV": {"r²SCAN+rVV10": 0.0, "HSE06-D3(BJ)": 0.0}, "dipole_e_Å": -0.48, "positions_Å": "Al34 8.19 3.02 19.36; Al36 5.82 5.31 19.36; C42 7.02 4.19 18.23; Al50 5.87 3.03 17.06; Al52 8.20 5.38 17.11"}, {"state": "C in the eighth atomic layer", "formula": "Al₄₈As₆₁CH₁₂", "forms_relaxed_by_dft": 6, "bonded_neighbours_Å": {"C57": "Al68 2.01, Al65 2.01, Al51 2.01, Al50 2.01"}, "loewdin_charges_e": {"C57": -1.06, "mean of all atoms": 0.03}, "moments_muB": {"cell": 0.99}, "gap_eV": {"r²SCAN+rVV10": 0.0, "HSE06-D3(BJ)": 0.0}, "dipole_e_Å": -0.5, "positions_Å": "Al50 5.37 3.04 16.53; Al51 3.04 5.37 16.54; C57 4.21 4.22 15.38; Al65 3.05 3.04 14.25; Al68 5.38 5.39 14.25"}]}, "notes_on_the_results": {"doubts": ["In the deep reference the dopant's carrier is spread out, while with the dopant in some shallower sites it's trapped on one other atom. Those values include that trapping, which a hybrid tends to favour.", "In at least one state a carrier lies partly on the slab's held underside, so the energies may differ from a thick crystal's."]}, "run_times": ["r²SCAN+rVV10 relaxation in our DFT code, with the learned potential PET-MAD choosing the steps, 19 runs (122 atoms): 664 to 2,154 s each on 16 vCPUs (AMD EPYC, Intel Xeon).", "r²SCAN+rVV10 single point in our DFT code, with a search for lower electronic states, 19 runs (122 atoms): 275 to 1,402 s each on 16 vCPUs (AMD EPYC, Intel Xeon, Intel Xeon Platinum 8259CL).", "rev-vdW-DF2 single point in our DFT code, with a search for lower electronic states, 6 runs (122 atoms): 245 to 771 s each on 16 vCPUs (AMD EPYC, Intel Xeon).", "RPBE single point in our DFT code, with a search for lower electronic states, 6 runs (122 atoms): 141 to 1,488 s each on 16 vCPUs (AMD EPYC, Intel Xeon).", "HSE06-D3(BJ) single point in our DFT code, with a search for lower electronic states, 6 runs (122 atoms): 30 to 43 s each on one H100."]}